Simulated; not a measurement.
{"formula": "Ca3Fe3(AsO4)4", "space_group": "P2_1/c", "property": "relaxed structure and formation energy", "method": {"name": "r²SCAN+U (U = 2.5 eV on Fe)", "program": "dft", "known_error": "On oxides and halides with a U in our tests, it missed measured formation enthalpies by 0.03 eV per atom and volumes by 1% on average. Its competing phases and elements may have used any of our builds. Put on one zero, their energies agreed within 0.13 meV per atom in nine of ten, but about one magnetic run in fifty ended in another state."}, "notes": ["A learned potential took the relaxation's first steps, and DFT finished it. No distortion of lower symmetry was looked for, except any that an order of spins or orbitals brings, so the crystal may be unstable against one.", "The hull is built from a list of measured and predicted phases of these elements, in the same method. Most of those were relaxed by a learned potential and then loosely by DFT, which in a few left the potential's cell as it was.", "The energies of the metals with a U, and of O₂, F₂ and Cl₂, each have a shift that is fitted to measured formation enthalpies.", "A label such as Ca1 counts that element's sites, in the structure's order.", "The formation energy is relative to fcc Ca, Fe's fitted energy, black As (not its usual form) and O₂'s fitted energy.", "Our list of phases has no other structure of this formula, so none was compared.", "The relaxed crystal is itself among the listed phases, one from the Materials Project.", "Its gap is called direct or indirect in the zone of the magnetic cell, which is twice as large as the crystal's primitive cell and folds its bands.", "In our tests on oxides, the gap in r²SCAN with a U missed measured ones by 0.5 eV on average, and was about as often too wide as too narrow.", "r²SCAN+U can choose the wrong magnetic order, or give one to a crystal that really has none."], "caution": "Some of these results are doubtful; see the notes after them.", "structure": {"cell": {"a": 9.051, "b": 5.088, "c": 17.226, "beta": 116.22}, "sites": [["Ca", "2a", 0, 0, 0], ["Ca", "4e", 0.3074, 0.0385, 0.2687], ["Fe", "2d", 0.5, 0, 0.5], ["Fe", "4e", 0.2018, 0.539, 0.3792], ["As", "4e", 0.0416, 0.5204, 0.1572], ["As", "4e", 0.4384, 0.5128, 0.5989], ["O", "4e", 0.0289, 0.6475, 0.6413], ["O", "4e", 0.0941, 0.1394, 0.5894], ["O", "4e", 0.1432, 0.581, 0.8484], ["O", "4e", 0.1917, 0.038, 0.7585], ["O", "4e", 0.2584, 0.5464, 0.5107], ["O", "4e", 0.4174, 0.201, 0.9164], ["O", "4e", 0.436, 0.6218, 0.6891], ["O", "4e", 0.4848, 0.7042, 0.8942]], "relaxed_in": "r²SCAN+U (U = 2.5 eV on Fe)", "before_relaxation": {"source": "a calculated one from the Materials Project", "space_group": "P2_1/c", "cell": {"a": 9.204, "b": 5.192, "c": 17.516, "beta": 116.56}, "sites": [["Ca", "2a", 0, 0, 0], ["Ca", "4e", 0.3119, 0.041, 0.2694], ["Fe", "2d", 0.5, 0, 0.5], ["Fe", "4e", 0.1983, 0.5254, 0.3793], ["As", "4e", 0.0386, 0.507, 0.1576], ["As", "4e", 0.4372, 0.5069, 0.5982], ["O", "4e", 0.0273, 0.6627, 0.64], ["O", "4e", 0.0967, 0.1581, 0.5927], ["O", "4e", 0.1493, 0.5915, 0.8507], ["O", "4e", 0.1874, 0.0538, 0.76], ["O", "4e", 0.2558, 0.5479, 0.5102], ["O", "4e", 0.4186, 0.1965, 0.9169], ["O", "4e", 0.437, 0.6147, 0.6894], ["O", "4e", 0.4908, 0.6957, 0.8949]]}}, "values": {"formation_energy_eV_per_atom": -2.061, "energy_above_hull_meV_per_atom": 27, "band_gap_eV": 2.45, "gap_is_direct": true, "least_direct_gap_eV": 2.45, "density_g_per_cm3": 3.94, "volume_Å3_per_atom": 13.69, "magnetic_order": "antiferromagnetic", "kind_of_order_is_decided_in_this_method": true, "net_moment_μB_per_formula_unit": 0.0, "dimensions_of_bonding": 3, "is_polar": false, "nearest_neighbours_Å": {"As–O": 1.66, "Fe–O": 2.0, "Ca–O": 2.28}, "neighbours": {"Ca1": "6 O (2 at 2.28, 2 at 2.30 and 2 at 2.45 Å) [CaO₆ octahedron, angles 75 to 105°]", "Ca2": "8 O (7 at 2.30 to 2.72 and 1 at 3.09 Å) [1 more O at 3.27 Å]", "Fe1": "4 O (2 at 2.00 and 2 at 2.05 Å) [FeO₄ square, angles 84 to 96°]", "Fe2": "6 O (5 at 2.01 to 2.18 and 1 at 2.78 Å) [1 more O at 3.20 Å]", "As1 and As2": "4 O at 1.66 to 1.73 Å [AsO₄ tetrahedron, angles 102 to 115°]", "O1": "1 As at 1.71 Å, 1 Fe at 2.18 Å (As–O–Fe 117°) and 2 Ca at 2.45 and 2.68 Å", "O2": "1 As at 1.66 Å and 1 Ca at 2.30 Å", "O3 and O5": "1 As at 1.67 to 1.71 Å, 1 Fe at 2.01 to 2.09 Å and 1 Ca at 2.28 to 2.50 Å", "O4": "1 As at 1.70 Å, 1 Fe at 2.08 Å (As–O–Fe 131°) and 2 Ca at 2.37 and 3.09 Å", "O6": "1 As at 1.73 Å, 2 Fe at 2.00 and 2.15 Å and 1 Ca at 2.64 Å", "O7": "1 As at 1.66 Å and 2 Ca at 2.30 and 2.72 Å", "O8": "1 As at 1.70 Å, 2 Fe at 2.05 and 2.78 Å and 1 Ca at 2.39 Å"}, "shortest_distances_of_other_pairs_Å": {"Ca–Fe": 3.33, "Ca–As": 3.33, "Fe–Fe": 3.49}, "lowest_mixture_of_other_formulas": [{"formula": "Ca2As2O7", "space_group": "P-1", "share_of_atoms": 0.404, "formation_energy_eV_per_atom": -2.371, "structure_is_by_analogy": true}, {"formula": "Fe4As5O13", "space_group": "P-1", "share_of_atoms": 0.231, "formation_energy_eV_per_atom": -1.505, "structure_is_from": "the Materials Project"}, {"formula": "Fe2O3", "space_group": "R-3c", "share_of_atoms": 0.184, "formation_energy_eV_per_atom": -1.703, "structure_is_from": "the Materials Project"}, {"formula": "Ca3(AsO4)2", "space_group": "R3", "share_of_atoms": 0.182, "formation_energy_eV_per_atom": -2.587, "structure_is_from": "the Materials Project"}], "energy_above_that_mixture_meV_per_atom": 27}, "notes_on_the_results": {"notes": ["Through its 6 O, Ca1 shares edges with 2 Fe, and corners with 2 Ca (Ca–O–Ca 111°) and 6 As. Through its 8 O, Ca2 shares a face with 1 Fe, edges with 2 Fe and 2 As, and corners with 5 Ca, 1 Fe and 4 As. Through its 4 O, Fe1 shares edges with 2 Ca, and corners with 4 Fe (Fe–O–Fe 91 to 130°) and 4 As. Through its 6 O, Fe2 shares a face with 1 Ca, edges with 2 Ca and 1 As, and corners with 1 Ca, 2 Fe (Fe–O–Fe 91 to 130°) and 4 As. Through its 4 O, As1 shares an edge with 1 Ca, and corners with 4 Ca and 3 Fe. Through its 4 O, As2 shares edges with 1 Ca and 1 Fe, and corners with 3 Ca and 3 Fe.", "Occupations of the d shells' natural orbitals, out of 1 for each spin, with U = 2.5 eV on Fe: Fe1, majority 1.00 × 3, 0.99, 0.97 and minority 0.94, 0.16, 0.05, 0.03, 0.02; Fe2, majority 1.00 × 3, 0.99 × 2 and minority 0.99, 0.11, 0.06, 0.04 × 2.", "The electrons with a U may settle in several states, and this is the lowest that a search found in this cell."]}, "run_times": {"relaxation_and_ground_state": ["The learned potential PET-OMat, first guess at the structure, which DFT may not use (52 atoms): 12 s on 4 vCPUs (Intel Xeon).", "r²SCAN+U single point, 3 runs (spin-polarised): from 1.7 min to 3.3 min (both of those: 52 atoms, 16 k-points) on 4 vCPUs (Intel Xeon), summing to 7.5 min.", "r²SCAN+U single point, 4 runs (spin-polarised): from 36 s (104 atoms, 4 k-points, light settings) to 6.0 min (104 atoms, 36 k-points) on 16 vCPUs (AMD EPYC), summing to 8.8 min.", "r²SCAN+U search for the lowest filling of the orbitals, with its SCF unconverged (52 atoms, 6 k-points, spin-polarised, light settings): 4.3 min on 4 vCPUs (Intel Xeon 6975P-C).", "r²SCAN+U relaxation (52 atoms, 16 k-points, spin-polarised, 6 steps): 53 s on 16 vCPUs (AMD EPYC).", "r²SCAN+U single point, 22 runs: from 12 s (52 atoms, 16 k-points, light settings) to 3.3 min (52 atoms, 72 k-points, spin-polarised) on 16 vCPUs, summing to 21 min.", "r²SCAN+U search for the lowest filling of the orbitals (104 atoms, 4 k-points, spin-polarised, light settings): 5.8 min on 16 vCPUs (AMD EPYC).", "r²SCAN+U single point with band energies, 2 runs (104 atoms, 36 k-points, spin-polarised): 9.6 min (bands at 29 k-points) and 9.8 min (bands at 27 k-points) on 16 vCPUs (AMD EPYC).", "Together these used 16 vCPU-hours."]}}